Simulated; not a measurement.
{"formula": "Re3B", "space_group": "Cmcm", "property": "the elastic constants, and the bulk, shear and Young's moduli", "method": {"name": "small strains, starting from the crystal as relaxed in PBE", "program": "our DFT code", "run_in": "PBE", "as_run": ["Our DFT code strained the relaxed crystal, in PBE."], "by_quantity": ["elastic constant C₁₁, elastic constant C₁₂, elastic constant C₁₃, elastic constant C₃₃, elastic constant C₄₄, elastic constant C₆₆: PBE; from a calculation that gave no moduli"], "in_general": "The cell is strained slightly along each independent direction, its atoms are relaxed, and the elastic constants are read from the stresses, in the ground state's own method and magnetic order. The moduli are Hill's means for a dense polycrystal at 0 K. They say how a perfect crystal gives at first, and nothing of when it yields or breaks. Our DFT code, VASP or ABINIT gives the forces and stresses, and our own scripts fit the constants to them. Outside our DFT code they also relax the atoms, and they correct VASP's stress for its cutoff.", "caveats": ["This is the usual orthorhombic Re₃B. A monoclinic form has been made under high pressure, of which we have no coordinates."]}, "notes": ["Our DFT code strained the relaxed crystal, in PBE."], "caution": "Some of these results are doubtful; see the notes after them.", "values": {"bulk_modulus_in_GPa": null, "shear_modulus_in_GPa": null, "Young's_modulus_in_GPa": null}, "structure": {"cell": {"a": 2.905, "b": 9.397, "c": 7.337}, "sites": [["Re", "4c", 0, 0.076, 0.25], ["Re", "8f", 0, 0.3668, 0.0653], ["B", "4c", 0, 0.7546, 0.25]], "relaxed_in": "PBE", "starting_structure": "a measured one from the Crystallography Open Database"}, "notes_on_the_results": {"notes": ["Elastic constants in GPa (atoms relaxed under strains of about 2%, x along a and y in the plane of a and b): C₁₁ = 586, C₁₂ = 263, C₁₃ = 259, C₂₂ = 583, C₂₃ = 276, C₃₃ = 543, C₄₄ = −48.6, C₅₅ = 244, C₆₆ = 231.", "The crystal is mechanically unstable, and has no moduli: the strain ε₄ lowers its energy.", "A strain moves atoms by up to 0.10 Å, so a constant may depend on the strain's size."], "on_the_method": {"caveats": ["The crystal is mechanically unstable, and has no moduli: the strain ε₄ lowers its energy."]}}, "run_times": {"this_calculation": ["Our DFT code, PBE relaxation in a fixed cell for the elastic constants, 7 runs (8 atoms, 4,761 k-points): from 16 s (3 steps) to 2.4 min (7 steps) on 16 vCPUs (AMD EPYC), summing to 9.6 min.", "Our DFT code, PBE single point for the elastic constants (8 atoms, 4,761 k-points): 7 s on 16 vCPUs (AMD EPYC).", "Together these used 2.6 vCPU-hours."]}}